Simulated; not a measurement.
{"formula": "TiCoBi", "space_group": "F-43m", "property": "Pockels effect", "method": {"name": "r²SCAN perturbation theory for χ⁽²⁾, the Raman tensors, the Born charges and the vibrations at Γ, in a clamped cell at 0 K and at low optical frequency", "program": "The DFT code, with our own scripts for combining those by Veithen, Gonze and Ghosez's formula", "known_error": "In our tests on three crystals whose gaps in r²SCAN are under 1.5 eV, CdSe's r was 0.9 times the measured one, GaAs's 1.4 times, and CuCl's had the wrong sign."}, "notes": ["r is in Voigt's notation, with x, y and z along a, b and c. Symmetry gives the entries that aren't listed, and all change sign in the inverted crystal.", "Each largest value is over all polarisations of the light and directions of the field. The field's sense, which isn't given, is the one that makes r positive, and its parts' signs follow that.", "A field E changes the refractive index n by −n³rE/2.", "A direction in square brackets is a lattice vector's.", "If spin–orbit coupling, which this response leaves out, makes the real gap narrower than r²SCAN's is without it, the electrons' response is probably larger, and if it closes or inverts the gap these values don't hold.", "The tests that give the known error had no compound of Bi.", "The remaining notes are on the crystal's structure and ground state.", "r²SCAN puts the magnetic metals Cr, Fe and Co too low in energy beside many of their compounds, so one that has been made can seem unstable, most of all where that element is among its competing phases."], "caution": "The crystal's structure or ground state is in some doubt; see the notes after the results.", "values": {"largest_r_pm_per_V": 1.22, "largest_n3r_pm_per_V": 112, "largest_n3r_over_the_permittivity_along_the_field_pm_per_V": 3.5, "of_the_largest_r": {"light_polarised": "along [111]", "field": "along [111]", "electrons_part_pm_per_V": -0.19, "ions_part_pm_per_V": 1.4, "clamped_permittivity_along_the_field": 32.0, "vibrations_that_give_most": [{"frequency_cm-1": 239, "part_pm_per_V": 1.49, "kinetic_energy": "60% on Co and 39% on Ti"}]}, "r_pm_per_V": {"r41": -1.05}, "electrons_parts_pm_per_V": {"r41": 0.16}, "ions_parts_pm_per_V": {"r41": -1.22}, "refractive_index": 4.517}, "structure": {"cell": {"a": 5.987}, "sites": [["Ti", "4a", 0, 0, 0], ["Co", "4c", 0.25, 0.25, 0.25], ["Bi", "4b", 0.5, 0.5, 0.5]], "relaxed_in": "r²SCAN", "starting_structure": "a calculated one, made by putting other elements into a structure from the Materials Project or the Crystallography Open Database and relaxing it with the learned potential PET-OMat"}, "ground_state": {"method": "r²SCAN", "program": "dft", "energy_above_hull_meV_per_atom": 1, "magnetic_order": "none"}, "notes_on_the_results": {"notes": ["The electrons' response keeps r²SCAN's own gap, which is about 1.0 eV on its k-mesh, though a mesh can miss the band edges. The cell is clamped, as above its acoustic resonances, so the part that a piezoelectric strain adds is left out.", "The product n³r is largest for about the same light and field as r.", "The ratio of n³r to the clamped permittivity along the field is largest for about the same light and field as r.", "The remaining notes are on the crystal's structure and ground state.", "Spin–orbit coupling narrows the gap in r²SCAN little, if at all. In our tests on such compounds of Pb, Bi or Po, that gap was typically 20 to 30% narrower than HSE06's, which may itself be too wide."]}, "run_times": {"this_property": ["r²SCAN DFPT Raman tensors and χ⁽²⁾ with their ground state (3 atoms, 6×6×6 k-mesh, 8×8×8 k-mesh for the density and further k-points of its own for the field's response): 27 s on 16 vCPUs (Intel Xeon).", "r²SCAN DFPT Γ-point phonons, permittivity and Born charges with their ground state (3 atoms, 7×7×7 k-mesh, further k-points of its own for the field's response): 29 s on 4 vCPUs (Intel Xeon).", "Together these used 9.1 vCPU-minutes."]}}